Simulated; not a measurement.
{"formula": "In2TeSe4", "space_group": "I4/m", "property": "point defect", "of": {"defect": "As on Te's site"}, "method": {"name": "r²SCAN+rVV10 supercell at one k-point, searched from several starting structures in PBEsol, corrected for its size, and set against HSE06's band edges", "program": "VASP 6.6.1, with our DFT code for the band edges and the permittivity, and pydefect 0.10.1 for the correction", "known_error": "Twenty-four acceptors' levels were 0.26 eV from measured ones on average, and mostly too deep; formation energies were 0.5 eV off for Schottky and Frenkel pairs, nearly all in halides, and a like calculation of neutral oxygen vacancies was 0.8 eV off."}, "notes": ["Charges from +1 to −1 were calculated, in a supercell of 56 atoms whose images lie 12.8 Å apart. There, at one mean-value k-point, away from Γ, VASP relaxed nine defect structures with PBEsol, and then, with r²SCAN+rVV10, the best at each charge that the defect held. A relaxation stops, often at its first step in the second functional, once it is predicted to gain under 4 meV more in the first or 8 meV in the second, and that gain is counted. One that runs out of steps may have up to 50 meV left. The size correction (after Kumagai and Oba) uses a static permittivity of 10 to 23 by axis.", "This As has no valence electron left to give once the defect's charge is −1, so at +1 the further holes are on the host's atoms. Only the nearest neighbours are listed, so longer bonds may be left out.", "The remaining notes are on the crystal's structure and ground state.", "The gap in r²SCAN+rVV10 is typically 20 to 30% too narrow, by our tests."], "structure": {"cell": {"a": 7.566, "c": 6.965}, "sites": [["In", "4d", 0, 0.5, 0.25], ["Te", "2a", 0, 0, 0], ["Se", "8h", 0.1891, 0.3236, 0]], "relaxed_in": "r²SCAN+rVV10", "starting_structure": "a calculated one from the Alexandria database"}, "values": {"host_band_gap_eV": 2.05, "stable_charges": [1, 0, -1], "transition_levels": [{"charges": "+1/0", "above_valence_band_eV": 0.63, "below_conduction_band_eV": 1.42}, {"charges": "0/-1", "above_valence_band_eV": 1.49, "below_conduction_band_eV": 0.56}], "formation_energy_with_fermi_level_at_valence_band_top_eV": {"+1": 0.42, "0": 1.05, "-1": 2.54}, "formation_energy_with_fermi_level_in_mid_gap_eV": 1.05, "growth_for_these_energies": {"favours_the_defect": "most", "chemical_potentials_from_elements_at_0_K_eV": {"As": -0.28, "Te": -0.01}, "in_equilibrium_with": ["solid Te₂Se from our own calculations", "solid In₂Se₃ (structure by analogy)", "solid As₂Se₃ from the Materials Project"]}, "unpaired_electrons": {"+1": 0, "0": 1, "-1": 0}, "capture_of_a_carrier": {"charge_before": -1, "captures": "hole", "zero_phonon_line_eV": 1.49, "relaxation_energy_eV": 0.17, "mean_phonon_energy_meV": null, "huang_rhys_factor": null, "classical_barrier_to_nonradiative_capture_eV": null, "emission_peak_if_radiative_eV": 1.32, "emission_width_at_300_K_eV": 0.22}}, "ground_state": {"method": "r²SCAN+rVV10", "program": "our DFT code", "energy_above_hull_meV_per_atom": 0, "magnetic_order": "none"}, "notes_on_the_results": {"notes": ["Aligned by the mean electrostatic potential, HSE06's valence-band top lies 0.28 eV below r²SCAN+rVV10's, and its conduction-band bottom 0.16 eV above r²SCAN+rVV10's, whose gap is 1.61 eV with the supercell's settings. These values leave out spin–orbit coupling, which hardly changes the ground state's gap. Unless it is said below, a deep level stays put while those edges move, so its depth changes by that edge's shift.", "At a charge of −1, it has 4 Se at 2.70 to 2.72 Å, where Te had 4 Se at 2.84 Å. At a charge of 0, with one unpaired electron and 71% of the atoms' spin on one As, it has 4 Se at 2.71 Å, where Te had 4 Se at 2.84 Å, and lies 0.4 Å off the site. At a charge of +1, it has 4 Se at 2.64 Å, where Te had 4 Se at 2.84 Å, and lies 0.8 Å off the site.", "At a charge of −1 the defect can capture a hole from the valence-band top, which frees 1.49 eV. The atoms then move, by 3.5 amu^½ Å in mass-weighted distance, and give 0.17 eV to phonons, so the emission peaks at 1.32 eV. Of that relaxation, 0.10 eV is the correction for the cell's size, mostly for the ions' polarisation beyond it. The motion and its forces are only those within the cell. They relax too little within the cell for the phonons' energy to be told from noise, but by a classical estimate the band is 0.22 eV wide at half its height at 300 K. As it came, that energy is 18 meV, for a Huang–Rhys factor of 9.5, which is only for information. The two states' parabolas cross 2.5 eV up, which is the classical barrier to capture without light. Any error in HSE06's gap passes into these energies. With so little relaxation the barrier can't be told from noise either. The hole is taken from its band's edge, though by this method it first traps itself in this crystal, by perhaps 0.20 eV, which would lower the zero-phonon line by as much. In our tests in GaN, this method's emission peaks were 0.15 to 0.9 eV too low."]}, "run_times": {"this_property": ["Our DFT code, r²SCAN single point, 2 runs (7 atoms): 5 s (45 k-points) and 33 s (192 k-points) on 4 vCPUs (Intel Xeon Platinum 8488C).", "Our DFT code, r²SCAN single point with band energies, 5 runs (7 atoms): from 5 s (45 k-points, bands at 43 k-points) to 15 s (45 k-points, bands at 57 k-points) on 4 vCPUs, summing to 53 s.", "Our DFT code, HSE06 single point with band energies (7 atoms, 45 k-points, bands at 7 k-points): 72 s on 16 vCPUs (Intel Xeon).", "Our DFT code, r²SCAN DFPT Γ-point phonons, permittivity and Born charges with their ground state (7 atoms, 72 k-points, 6×6×6 k-mesh for the density and further k-points of its own for the field's response): 3.3 min on 4 vCPUs (Intel Xeon Platinum 8375C).", "pydefect, finite-size charge corrections, 9 runs: 2 to 3 s each on 4 vCPUs (AMD EPYC), summing to 25 s.", "Its runs, timed or not, include those on the perfect crystal, and any on an element, but not those behind its hull of competing phases."]}}